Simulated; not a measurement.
{"formula": "Ba2PaVO6", "space_group": "Fm-3m", "property": "relaxed structure and formation energy", "method": {"name": "r²SCAN", "program": "dft", "known_error": "On compounds of Pa to Cm in our tests, with or without rVV10, it missed over 50 measured formation enthalpies by 0.07 to 0.08 eV per atom and 147 volumes by 2.2% on average. Its competing phases and elements may have used any of our builds. Put on one zero, their energies agreed within 0.13 meV per atom in nine of ten, but about one magnetic run in fifty ended in another state."}, "notes": ["A learned potential took the relaxation's first steps, and DFT finished it. No distortion of lower symmetry was looked for, except any that an order of spins or orbitals brings, so the crystal may be unstable against one.", "The values with spin–orbit coupling rest on a further run, with no atom moved and the spins started along c. All the others leave it out. With Pa to Cm we haven't tested the coupling's effect on the formation energy against measurement, and it can differ much between functionals and between programs.", "The hull is built from a list of measured and predicted phases of these elements, in the same method. Most of those were relaxed by a learned potential and then loosely by DFT, which in a few left the potential's cell as it was.", "In our tests the cohesive energies of 22 transition metals missed by 0.4 eV per atom on average, and a compound carries its elements' errors in proportion.", "In our tests the cohesive energies of Th to Cm missed by up to 1 eV per atom.", "The formation energy is relative to bcc Ba, tetragonal Pa, bcc V and O₂ molecules.", "Our list of phases has no other structure of this formula, so none was compared.", "Few compounds of Pa have been made, so a missing competing phase is likelier than usual.", "Protactinium has no stable isotope, so this crystal is radioactive.", "Its gap is called direct or indirect in the zone of the magnetic cell, which is twice as large as the crystal's primitive cell and folds its bands.", "r²SCAN can choose the wrong magnetic order, or give one to a crystal that really has none."], "caution": "Some of these results are doubtful; see the notes after them.", "structure": {"cell": {"a": 8.406}, "sites": [["Ba", "8c", 0.25, 0.25, 0.25], ["Pa", "4a", 0, 0, 0], ["V", "4b", 0.5, 0.5, 0.5], ["O", "24e", 0.2584, 0, 0]], "relaxed_in": "r²SCAN", "before_relaxation": {"source": "a calculated one from the Alexandria database", "space_group": "Fm-3m", "cell": {"a": 8.498}, "sites": [["Ba", "8c", 0.25, 0.25, 0.25], ["Pa", "4a", 0, 0, 0], ["V", "4b", 0.5, 0.5, 0.5], ["O", "24e", 0.257, 0, 0]]}}, "values": {"formation_energy_eV_per_atom": -3.348, "energy_above_hull_meV_per_atom": 0, "cohesive_energy_eV_per_atom": 6.56, "band_gap_eV": 0.62, "gap_is_direct": true, "least_direct_gap_eV": 0.62, "density_g_per_cm3": 7.3, "volume_Å3_per_atom": 14.85, "magnetic_order": "antiferromagnetic", "kind_of_order_is_decided_in_this_method": true, "net_moment_μB_per_formula_unit": 0.0, "formation_energy_with_spin_orbit_eV_per_atom": -3.36, "band_gap_with_spin_orbit_eV": 0.6, "dimensions_of_bonding": 3, "is_polar": false, "nearest_neighbours_Å": {"V–O": 2.03, "Pa–O": 2.17, "Ba–O": 2.97}, "neighbours": {"Ba": "12 O at 2.97 Å [BaO₁₂ cuboctahedron]", "Pa": "6 O at 2.17 Å [PaO₆ octahedron]", "V": "6 O at 2.03 Å [VO₆ octahedron]", "O": "1 V at 2.03 Å, 1 Pa at 2.17 Å and 4 Ba at 2.97 Å"}, "shortest_distances_of_other_pairs_Å": {"Ba–Pa": 3.64, "Ba–V": 3.64}, "lowest_mixture_of_other_formulas": [{"formula": "Ba2Pa2O7", "space_group": "Imma", "share_of_atoms": 0.452, "formation_energy_eV_per_atom": -3.695, "structure_is_by_analogy": true}, {"formula": "Ba5V5O14", "space_group": "P-3m1", "share_of_atoms": 0.394, "formation_energy_eV_per_atom": -2.974, "structure_is_from": "the Materials Project"}, {"formula": "Ba4Pa2O9", "space_group": "P2_1/c", "share_of_atoms": 0.134, "formation_energy_eV_per_atom": -3.489, "structure_is_by_analogy": true}, {"formula": "V8O", "space_group": "P4_2/mnm", "share_of_atoms": 0.02, "formation_energy_eV_per_atom": -0.546, "structure_is_from": "the Materials Project"}], "energy_above_that_mixture_meV_per_atom": -29}, "notes_on_the_results": {"notes": ["Through its 12 O, Ba shares faces with 6 Ba, 4 Pa and 4 V, and corners with 12 Ba. Through its 6 O, Pa shares faces with 8 Ba, and corners with 6 V. Through its 6 O, V shares faces with 8 Ba, and corners with 6 Pa.", "The relaxed crystal is itself among the listed phases, one from Alexandria.", "In its magnetic order, a distortion strains the crystal by up to 0.9% and shifts atoms by up to 0.04 Å, which is averaged out in the structure that is given. Before that averaging, V has 6 O (4 at 2.00 and 2 at 2.09 Å).", "Spin–orbit coupling changes the gap by at most a third, and on average narrows the direct gaps by under a third of the least one, so the bands are taken not to be inverted by it.", "Without a U, the gap in r²SCAN of a compound with moments on an open d shell can be several times too narrow."]}, "run_times": {"relaxation_and_ground_state": ["The learned potential PET-OMat, first guess at the structure, which DFT may not use (10 atoms): 11 s on 4 vCPUs (AMD EPYC).", "r²SCAN single point, 7 runs (spin-polarised): from 12 s (10 atoms, 5×5×5 k-mesh, light settings) to 59 s (10 atoms, 9×9×9 k-mesh) on 4 vCPUs (Intel Xeon), summing to 3.0 min.", "r²SCAN relaxation (10 atoms, 7×7×7 k-mesh, spin-polarised, 5 steps): 23 s on 16 vCPUs (Intel Xeon).", "r²SCAN single point, 6 runs: from 6 s (10 atoms, 5×5×5 k-mesh, light settings) to 57 s (20 atoms, 64 k-points, spin-polarised, light settings) on 4 vCPUs, summing to 2.3 min.", "r²SCAN single point, 2 runs (20 atoms, 150 k-points, spin-polarised): 15 to 30 s each on 16 vCPUs (Intel Xeon).", "r²SCAN relaxation, 2 runs (spin-polarised): 10 s (20 atoms, 64 k-points, 5 steps) and 17 s (10 atoms, 5×5×5 k-mesh, 7 steps) on 16 vCPUs (Intel Xeon).", "r²SCAN single point with band energies, 2 runs (20 atoms, 150 k-points, spin-polarised): 20 s (bands at 20 k-points) and 30 s (bands at 68 k-points) on 16 vCPUs (Intel Xeon).", "r²SCAN single point with band energies (20 atoms, 36 k-points, bands at 11 k-points, spin-polarised): 27 s on 4 vCPUs (Intel Xeon).", "r²SCAN+SOC single point with band energies, 2 runs (20 atoms, 36 k-points): 35 s (bands at 11 k-points) and 60 s (with a search for the band edges over many further k-points) on 16 vCPUs (Intel Xeon).", "Together these used 88 vCPU-minutes."]}}